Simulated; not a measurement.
{"fragment": "AlH3", "formula": "AlH3", "face": "Cu(111)", "about": "Part of a network of reactions for the thermal atomic layer deposition of Cu on itself. The slab was cut from the crystal at rev-vdW-DF2's lattice (a = 3.608 Å), and is 6.2 Å thick, with its lowest 50% of atoms held. In rev-vdW-DF2's tests of this slab with Cl, CO and an adatom, a finer k-mesh than the energies' moved an energy of adsorption by up to 0.02 eV (1.4%), a wider cell (where the site was the same) by 0.03 eV (2.2%), and more held layers by 0.04 eV (3.0%), where the percentages are of those energies' mean size.", "method": "Plane-wave PAW DFT. rev-vdW-DF2 made the structures and vibrations, from starts that learned potentials proposed, and r²SCAN+rVV10, optB88-vdW and RPBE are single points on those structures. optB88-vdW is close kin to rev-vdW-DF2, so their agreement shows little, and RPBE has no dispersion, so it binds large fragments too weakly. A star marks what is adsorbed. Each fragment is alone in its cell on a clean face, where a film that grows is crowded and rough. Energies are electronic, with no zero-point energy unless they say so. The slab is Cu64, with its lowest 32 atoms held, in a cell of 0.90 nm² by 22.5 Å, with a dipole correction. Its k-mesh is 2×2 shifted for structures and 4×4 shifted for energies, which are extrapolated from a Gaussian smearing of 0.2 eV. Each energy had a search for lower electronic states. rev-vdW-DF2's also tested for a magnet, and the other methods have spin only where it found one. Free molecules and solids were relaxed in rev-vdW-DF2 too, in cells and meshes of their own, and each method has one cutoff for them and the slab. Atoms count as bonded within 1.22 times the sum of their covalent radii plus 0.1 Å, and hollows of different stacking aren't told apart. Wavenumbers are with the slab held still, so by the reduced mass the stretch of a bond to one of its atoms is too low, by up to about half where that atom is much the lighter.", "search": "The learned potential PET-MAD relaxed 32 starts, which were made by docking it at random sites. It then tried 16 changes to the lowest. Another learned potential relaxed 96 more starts. DFT relaxed 4 of the proposed structures.", "known_errors": ["Against 9 binding energies of H, O and small molecules on Ru, Rh and Ir, derived from measurements, the mean absolute error was 0.33 eV (29% of the mean size) in rev-vdW-DF2, 0.49 (43%) in r²SCAN+rVV10, 0.33 (29%) in optB88-vdW and 0.29 (25%) in RPBE. In rev-vdW-DF2, all of them were too strong. RPBE's error is mostly that of NH₃ and two alkanes, which it binds too weakly or not at all. In rev-vdW-DF2, 7 differences between them of over 0.2 eV (0.61 on average) were 25% off, and 100% had the right sign. So rev-vdW-DF2 missed our pass mark (0.2 eV and 25%, with differences under 50% off and 85% right in sign). Trends between faces are barely tested. No measured case had a halogen, a precursor or a large ligand, or was on Mo or a compound.", "In all 26 whole reactions that were checked against tabulated enthalpies (of metal halides, carbonyls and RuO₄), all four methods put the way from the gaseous precursor to the film too far uphill, by a mean 1.6 to 1.9 eV a molecule (47% to 57% of the mean size). Their spread doesn't show this error, and how it's shared among the steps is unknown.", "A random 75 early fragments were searched again, about three times as hard and from another seed. In rev-vdW-DF2 that found a state over 0.1 eV lower (3% of a mean formation energy) in 6 of them, by at most 0.8 eV. The larger ones among them had had about 50 to 65 starts on PET-MAD, where later ones have 112."], "first_starts_that_became_something_else_on_PET-MAD": {"Al* + 3 H*": 10, "AlH* + 2 H*": 4, "AlH2* + H*": 2}, "adsorption_energy_eV": {"reaction": "AlH3(g) → AlH3*", "rev-vdW-DF2": -1.79, "r²SCAN+rVV10": -2.26, "optB88-vdW": -1.68, "RPBE": -1.2, "range": "1.06 eV, 61% of their mean size (0.58 eV without RPBE)", "signs": "agree"}, "formation_energy_eV": {"reaction": "Al(solid) + 1.5 H2(g) → AlH3*", "rev-vdW-DF2": -0.4, "r²SCAN+rVV10": -0.71, "optB88-vdW": -0.47, "RPBE": 0.1, "range": "0.81 eV, 193% of their mean size (0.31 eV without RPBE)", "signs": "differ, but only by RPBE's"}, "desorption": {"about": "Whole, by detailed balance with an ideal gas, assuming that every collision sticks with no barrier, on 15 sites a nm². It may react sooner. The adsorbate's atoms vibrate harmonically on a rigid slab, with imaginary modes and those under 50 cm⁻¹ raised to that, which understates the entropy of what is loosely bound.", "°C": [200, 300, 400], "rev-vdW-DF2_zero_point_change_on_adsorbing_eV": 0.07, "free_energy_of_adsorption_at_10_Pa_eV": {"rev-vdW-DF2": [-0.59, -0.36, -0.12], "r²SCAN+rVV10": [-1.06, -0.83, -0.59], "optB88-vdW": [-0.49, -0.25, -0.02], "RPBE": [-0.01, 0.23, 0.46]}, "log10_rate_constant_per_s": {"rev-vdW-DF2": [-2.2, 1.0, 3.2], "r²SCAN+rVV10": [-7.2, -3.1, -0.3], "optB88-vdW": [-1.0, 1.9, 4.0], "RPBE": [4.1, 6.1, 7.6], "range": [11.3, 9.2, 7.9], "range_without_RPBE": [6.2, 5.0, 4.3]}}, "in_rev-vdW-DF2": {"bonded": "Al to 3 Cu; H to 1 Cu (×2)", "bonds_to_the_slab_Å": {"Al1–Cu(s)": [2.47, 2.47, 2.47], "H2–Cu(s)": [1.63], "H3–Cu(s)": [1.63]}, "own_bonds_Å": {"Al1–H2": 1.77, "Al1–H3": 1.77, "Al1–H4": 1.58}, "bader_charge_e": 0.28, "bader_charges_e": {"Al1": 2.03, "H2": -0.53, "H3": -0.53, "H4": -0.68}, "work_function_eV": {"clean": 5.02, "with_it": 5.03}, "d_band_centre_of_the_bonded_atoms_when_clean_eV": -2.44, "largest_move_of_a_slab_atom_Å": 0.11, "wavenumbers_cm-1": "133 137 261 292 375 473 478 1096 1126 1330 1348 1901", "structure_Å": "Al1 0.00 0.00 1.97; H2 1.38 1.07 1.68; H3 -1.39 1.06 1.70; H4 0.01 -0.54 3.46; Cu(s) -0.01 -1.44 -0.04; Cu(s) -1.35 0.83 0.08; Cu(s) 1.33 0.83 0.07"}, "doubts": ["Some of these results are doubtful; see the notes after them."], "notes_on_the_results": {"doubts": ["In DFT 2 of its 4 starts didn't stay whole, and the lowest of those became AlH2* + H*, so this minimum may be a high and short-lived one, whose energy is no guide to how strongly the face binds it."]}, "run_times": ["a search for a fragment's poses with the learned potential PET-MAD (68 atoms): 163 s on 16 vCPUs (Intel Xeon).", "relaxations with a learned potential, and not DFT (68 atoms): 14 s on one shared H100.", "rev-vdW-DF2 relaxation of a slab, 5 runs (64 to 68 atoms): 33 to 333 s each on 16 vCPUs (AMD EPYC, Intel Xeon).", "rev-vdW-DF2 single point on a slab, with a search for lower electronic states, 3 runs (64 to 68 atoms): 61 to 367 s each on 16 vCPUs (AMD EPYC, Intel Xeon).", "r²SCAN+rVV10 single point on a slab, with a search for lower electronic states, 2 runs (64 to 68 atoms): 156 to 536 s each on 16 vCPUs (AMD EPYC, Intel Xeon).", "optB88-vdW single point on a slab, with a search for lower electronic states, 2 runs (64 to 68 atoms): 51 to 152 s each on 16 vCPUs (AMD EPYC, Intel Xeon).", "RPBE single point on a slab, with a search for lower electronic states, 2 runs (64 to 68 atoms): 42 to 76 s each on 16 vCPUs (AMD EPYC, Intel Xeon).", "rev-vdW-DF2 force constants of an adsorbate by finite differences in the DFT code (68 atoms): 316 s on 16 vCPUs (Intel Xeon)."]}